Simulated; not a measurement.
{"formula": "LaY3N4", "space_group": "P2/c", "property": "band gap under pressure", "method": {"name": "r²SCAN, from cells of slightly less and more volume with the shape and atoms relaxed, at 0 K", "program": "dft", "known_error": "In our tests of r²SCAN on nine mostly stiff crystals without moments, the gap's dE/d ln V was on average 1.0 eV from the measured one and its dE/dP 7 meV per GPa, though a soft crystal's error per GPa can be many times that."}, "values": {"gap_slope_with_pressure_meV_per_GPa": -10.5, "gap_slope_with_log_volume_eV": 1.66, "least_direct_gap_slope_with_log_volume_eV": 1.66, "hydrostatic_bulk_modulus_GPa": 157}, "structure": {"cell": {"a": 6.129, "b": 7.083, "c": 6.119, "beta": 109.52}, "sites": [["La", "2e", 0, 0.1265, 0.25], ["Y", "2e", 0, 0.6212, 0.25], ["Y", "2f", 0.5, 0.3769, 0.25], ["Y", "2f", 0.5, 0.8692, 0.25], ["N", "4g", 0.2522, 0.3808, 0.5077], ["N", "4g", 0.2628, 0.1343, 0.9966]], "relaxed_in": "r²SCAN", "starting_structure": "a calculated one from the Alexandria database"}, "ground_state": {"method": "r²SCAN", "program": "dft", "energy_above_hull_meV_per_atom": 44, "band_gap_eV": 0.61, "magnetic_order": "none"}, "notes_on_the_results": {"notes": ["With 2% less and more volume (steps of 0.02 in ln V), and the shape and atoms relaxed, the pressure changes by +3.27 and −3.01 GPa, which is a bulk modulus of 157 GPa. Each 1% of volume changes a by 0.32%, b by 0.34% and c by 0.34%, and the angles too.", "The r²SCAN gap changes by −33 meV when squeezed and by +33 meV when stretched, so dE/d ln V is 1.66 eV and dE/dP is −10.5 meV per GPa.", "The gap stays direct, so the least direct gap has nearly the same slope.", "The remaining notes are on the crystal's structure and ground state.", "At its size, the gap in r²SCAN is typically 20 to 40% too narrow, by our tests, and can be under half the real one."]}, "run_times": {"this_property": ["r²SCAN relaxation in a fixed cell, 7 runs (16 atoms, 144 k-points): from 10 s (3 steps) to 17 s (4 steps) on 16 vCPUs (AMD EPYC), summing to 99 s.", "r²SCAN single point with band energies, 3 runs (16 atoms, bands at 59 k-points): from 8 s to 13 s (both of those: 90 k-points) on 16 vCPUs (AMD EPYC), summing to 30 s.", "Together these used 34 vCPU-minutes."]}}